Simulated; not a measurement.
{"formula": "LiTl2CuSe2", "space_group": "Ibam", "property": "band gap", "method": {"name": "HSE06, without phonons or spin–orbit coupling, but for the values that name the coupling", "program": "dft", "known_error": "In our tests on 80 compounds of Cu or Ag, HSE06 missed the measured gap by 0.35 eV on average, and was usually too narrow."}, "notes": ["HSE06's band edges were sought on its k-mesh, at points where the ground state's bands lie at or near their edges, and where its own levels pointed to a narrower gap. So a place that symmetry doesn't fix is usually taken from those bands, and is only rough.", "The change that spin–orbit coupling makes to the gap is from HSE06 made self-consistent with it.", "Coordinates of k are in the reciprocal axes of the conventional cell."], "values": {"band_gap_eV": 0.8, "gap_type": "indirect", "valence_top_at": "near k = (0, 0.94, 0.28)", "conduction_bottom_at": "near k = (0.27, 0, 0)", "least_direct_gap_eV": 1.17, "least_direct_gap_at": "zone-boundary point k = (0, 1, 0)", "band_gap_with_spin_orbit_eV": 0.67, "least_direct_gap_with_spin_orbit_eV": 1.11}, "structure": {"cell": {"a": 5.795, "b": 16.476, "c": 5.746}, "sites": [["Li", "4a", 0, 0, 0.25], ["Tl", "8j", 0.2441, 0.3262, 0], ["Cu", "4b", 0.5, 0, 0.25], ["Se", "8j", 0.2463, 0.5901, 0]], "relaxed_in": "r²SCAN+rVV10", "starting_structure": "a calculated one from the Alexandria database"}, "ground_state": {"method": "r²SCAN+rVV10", "program": "dft", "energy_above_hull_meV_per_atom": 26, "band_gap_eV": 0.45, "band_gap_with_spin_orbit_eV": 0.34, "magnetic_order": "none"}, "run_times": {"this_property": ["HSE06 single point with band energies, 2 runs (12 atoms): 24 s (15 k-points, bands at 4 k-points) and 79 s (64 k-points, bands at 8 k-points) on 16 vCPUs (Intel Xeon).", "HSE06 single point (12 atoms, 64 k-points): 32 s on 16 vCPUs (Intel Xeon).", "HSE06+SOC single point with band energies (12 atoms, 15 k-points, bands at 4 k-points): 1.9 min on 16 vCPUs (Intel Xeon).", "Together these used 66 vCPU-minutes."]}}